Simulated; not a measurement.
{"formula": "Bi14PdBr16", "space_group": "P-1", "property": "Bader charges", "method": {"name": "r²SCAN+rVV10, with Bader's analysis of the density", "program": "our DFT code", "known_error": "In our tests on over 100 crystals, our DFT code's and VASP's mean charges of an element differed by 0.01 e in the median, and by about 0.3 e at most, in perchlorates, where our DFT code's match a calculation with all the electrons."}, "notes": ["Sites are numbered by element in the order of the structure's list, and are given only where an element's atoms differ by 0.05 e or more.", "A Bader charge is not an oxidation state: in a salt it's usually smaller, and in an alloy it also counts how the atoms share the space.", "Our own script averages the atoms' charges, and gives any maximum of the density on a bond between two like atoms of a non-metal or metalloid to those atoms.", "The values leave out spin–orbit coupling.", "The remaining notes are on the crystal's structure and ground state.", "Without spin–orbit coupling, the gap in r²SCAN+rVV10 of a compound of Pb, Bi or Po can be far wider than the real one, as it is in PbTe and Bi₂Te₃.", "With spin–orbit coupling a gap in r²SCAN+rVV10 is usually too narrow, so it needn't be nearer the real one than the gap without."], "caution": "The crystal's structure or ground state is in some doubt; see the notes after the results.", "structure": {"cell": {"a": 10.794, "b": 10.954, "c": 11.129, "alpha": 118.42, "beta": 108.94, "gamma": 91.59}, "sites": [["Bi", "2i", 0.0001, 0.8112, 0.699], ["Bi", "2i", 0, 0.3056, 0.0927], ["Bi", "2i", 0.1546, 0.9389, 0.236], ["Bi", "2i", 0.1556, 0.1248, 0.8945], ["Bi", "2i", 0.2538, 0.9022, 0.9875], ["Bi", "2i", 0.351, 0.3937, 0.7857], ["Bi", "2i", 0.3751, 0.6596, 0.5256], ["Pd", "1a", 0, 0, 0], ["Br", "2i", 0.1288, 0.6733, 0.3637], ["Br", "2i", 0.1688, 0.1374, 0.6001], ["Br", "2i", 0.2056, 0.515, 0.6165], ["Br", "2i", 0.205, 0.4743, 0.9618], ["Br", "2i", 0.3684, 0.3752, 0.2928], ["Br", "2i", 0.4213, 0.9249, 0.7734], ["Br", "2i", 0.4943, 0.2141, 0.5792], ["Br", "2i", 0.4948, 0.3026, 0.9839]], "relaxed_in": "r²SCAN+rVV10", "starting_structure": "a measured one from the Crystallography Open Database"}, "values": {"mean_charges_e": {"Bi": 0.7, "Pd": -0.62, "Br": -0.57}, "charges_of_unlike_sites_e": {"Bi1": 0.35, "Bi2": 0.39, "Bi3": 0.33, "Bi4": 0.44, "Bi5": 0.38, "Bi6": 1.5, "Bi7": 1.5, "Br1": -0.57, "Br2": -0.55, "Br3": -0.6, "Br4": -0.55, "Br5": -0.62, "Br6": -0.58, "Br7": -0.55, "Br8": -0.56}, "mean_basin_volumes_Å3": {"Bi": 30.8, "Pd": 20.3, "Br": 38.5}}, "ground_state": {"method": "r²SCAN+rVV10", "program": "our DFT code", "energy_above_hull_meV_per_atom": 17, "magnetic_order": "none"}, "notes_on_the_results": {"notes": ["The remaining notes are on the crystal's structure and ground state.", "The ground state's band edges weren't searched for again with spin–orbit coupling, so its gap with that may be too wide."]}, "run_times": {"this_property": ["Our DFT code, r²SCAN+rVV10 single point with Bader charges (31 atoms, 48 k-points): 56 s on 16 vCPUs (AMD EPYC)."]}}